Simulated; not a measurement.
{"series": "dissociative adsorption, as the crystal changes (reaction: Zn(CH₃)₂(g) → ZnCH₃* + CH₃*; face: (110); cover of the other sites: none; site: two top atoms that face each other across a trough)", "what_changes": "the crystal", "about": "These values are gathered from the members' own records, and the series may have further members that aren't given here. A pair of members is compared in the methods that have both. The methods disagree on it if two put it in opposite orders, each by more than any stated margin, and it's otherwise too close to tell if one is within that margin. Signs are counted likewise. A percentage is null where the mean size is within the margin. Agreement between methods doesn't show that they're right.", "quantities": [{"quantity": "the adsorption energy, in eV", "methods_and_checks": ["Plane-wave PAW DFT on slabs in the DFT code, with no zero-point terms. A learned potential proposed the structures, r²SCAN+rVV10 converged them, and any other method is a single point on those. This sort of step missed our check against measurements. Against 3 measured activation energies of hydrides' and HCl's sticking on Si(001) and Ge(001), with zero-point terms added and the lowest of our mechanisms for each, r²SCAN+rVV10 was off by 0.33 eV on average (98% of their mean size), and too low in each. On the same structures the error was 0.26 eV (77%) in HSE06-D3(BJ), 0.21 eV (62%) in rev-vdW-DF2, 0.19 eV (57%) in RPBE. An apparent activation energy of sticking is only a rough measure of the saddle's energy from the gas. RPBE has no dispersion term, so can put a state that dispersion binds, as it does a large adsorbed molecule, far too high. The methods' agreement is therefore also counted without it."], "members": [{"member": "GaAs, at two top atoms that face each other across a trough (bare Ga and bare As)", "r²SCAN+rVV10": -0.72, "HSE06-D3(BJ)": -0.82, "rev-vdW-DF2": -0.47, "RPBE": 0.24, "ωB97M-V": -0.68}, {"member": "InP, at two top atoms that face each other across a trough (bare In and bare P)", "r²SCAN+rVV10": -0.99, "HSE06-D3(BJ)": -1.05, "rev-vdW-DF2": -0.63, "RPBE": 0.31, "ωB97M-V": -0.96}], "agreement": {"margin": 0.03, "all methods but RPBE": {"on_each_member's_sign": {"agree": 2, "disagree": 0}, "on_each_pair's_order": {"agree": 1, "disagree": 0}}, "all methods": {"on_each_member's_sign": {"agree": 0, "disagree": 2}, "on_each_pair's_order": {"agree": 0, "disagree": 1}}, "HSE06-D3(BJ) against r²SCAN+rVV10": {"on_each_member's_sign": {"agree": 2, "disagree": 0}, "on_each_pair's_order": {"agree": 1, "disagree": 0}, "mean_difference": -0.08, "mean_absolute_difference_as_percent_of_the_mean_size": 9.4, "mean_absolute_difference_in_changes_between_members_as_percent_of_their_mean_size": 14.8}, "rev-vdW-DF2 against r²SCAN+rVV10": {"on_each_member's_sign": {"agree": 2, "disagree": 0}, "on_each_pair's_order": {"agree": 1, "disagree": 0}, "mean_difference": 0.305, "mean_absolute_difference_as_percent_of_the_mean_size": 35.7, "mean_absolute_difference_in_changes_between_members_as_percent_of_their_mean_size": 40.7}, "ωB97M-V against r²SCAN+rVV10": {"on_each_member's_sign": {"agree": 2, "disagree": 0}, "on_each_pair's_order": {"agree": 1, "disagree": 0}, "mean_difference": 0.035, "mean_absolute_difference_as_percent_of_the_mean_size": 4.1, "mean_absolute_difference_in_changes_between_members_as_percent_of_their_mean_size": 3.7}, "RPBE against r²SCAN+rVV10": {"on_each_member's_sign": {"agree": 0, "disagree": 2}, "on_each_pair's_order": {"agree": 0, "disagree": 1}, "mean_difference": 1.13, "mean_absolute_difference_as_percent_of_the_mean_size": 132.2, "mean_absolute_difference_in_changes_between_members_as_percent_of_their_mean_size": 125.9}}}, {"quantity": "the reaction energy, in eV", "methods_and_checks": ["Plane-wave PAW DFT on slabs in the DFT code, with no zero-point terms. A learned potential proposed the structures, r²SCAN+rVV10 converged them, and any other method is a single point on those. This sort of step missed our check against measurements. Against 3 measured activation energies of hydrides' and HCl's sticking on Si(001) and Ge(001), with zero-point terms added and the lowest of our mechanisms for each, r²SCAN+rVV10 was off by 0.33 eV on average (98% of their mean size), and too low in each. On the same structures the error was 0.26 eV (77%) in HSE06-D3(BJ), 0.21 eV (62%) in rev-vdW-DF2, 0.19 eV (57%) in RPBE. An apparent activation energy of sticking is only a rough measure of the saddle's energy from the gas. RPBE has no dispersion term, so can put a state that dispersion binds, as it does a large adsorbed molecule, far too high. The methods' agreement is therefore also counted without it."], "members": [{"member": "GaAs, at two top atoms that face each other across a trough (bare Ga and bare As)", "note": "In RPBE another of its products lies lower.", "r²SCAN+rVV10": -1.05, "HSE06-D3(BJ)": -1.19, "rev-vdW-DF2": -0.75, "RPBE": 0.11, "ωB97M-V": -1.05}, {"member": "InP, at two top atoms that face each other across a trough (bare In and bare P)", "note": "In RPBE another of its products lies lower.", "r²SCAN+rVV10": -1.05, "HSE06-D3(BJ)": -1.15, "rev-vdW-DF2": -0.78, "RPBE": 0.04, "ωB97M-V": -1.04}], "agreement": {"margin": 0.03, "all methods but RPBE": {"on_each_member's_sign": {"agree": 2, "disagree": 0}, "on_each_pair's_order": {"agree": 0, "disagree": 0, "too_close_to_tell": 1}}, "all methods": {"on_each_member's_sign": {"agree": 0, "disagree": 2}, "on_each_pair's_order": {"agree": 0, "disagree": 1}}, "HSE06-D3(BJ) against r²SCAN+rVV10": {"on_each_member's_sign": {"agree": 2, "disagree": 0}, "on_each_pair's_order": {"agree": 0, "disagree": 0, "too_close_to_tell": 1}, "mean_difference": -0.12, "mean_absolute_difference_as_percent_of_the_mean_size": 11.4, "mean_absolute_difference_in_changes_between_members_as_percent_of_their_mean_size": null}, "rev-vdW-DF2 against r²SCAN+rVV10": {"on_each_member's_sign": {"agree": 2, "disagree": 0}, "on_each_pair's_order": {"agree": 0, "disagree": 0, "too_close_to_tell": 1}, "mean_difference": 0.285, "mean_absolute_difference_as_percent_of_the_mean_size": 27.1, "mean_absolute_difference_in_changes_between_members_as_percent_of_their_mean_size": null}, "ωB97M-V against r²SCAN+rVV10": {"on_each_member's_sign": {"agree": 2, "disagree": 0}, "on_each_pair's_order": {"agree": 0, "disagree": 0, "too_close_to_tell": 1}, "mean_difference": 0.005, "mean_absolute_difference_as_percent_of_the_mean_size": 0.5, "mean_absolute_difference_in_changes_between_members_as_percent_of_their_mean_size": null}, "RPBE against r²SCAN+rVV10": {"on_each_member's_sign": {"agree": 0, "disagree": 2}, "on_each_pair's_order": {"agree": 0, "disagree": 0, "too_close_to_tell": 1}, "mean_difference": 1.12, "mean_absolute_difference_as_percent_of_the_mean_size": 107.1, "mean_absolute_difference_in_changes_between_members_as_percent_of_their_mean_size": null}}}]}